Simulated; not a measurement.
{"formula": "C17H14O7", "space_group": "P-1", "property": "effective masses", "method": {"name": "r²SCAN+rVV10 without spin–orbit coupling or phonons, as the bare bands' conductivity masses, averaged over each edge's carriers at 300 K", "program": "The DFT code and BoltzTraP2 26.3.1"}, "notes": ["A carrier's mass is the harmonic mean over directions.", "The distance to the next band is the least at one k-point, among the states within 0.1 eV of the edge.", "A density-of-states mass gives the effective density of states at 300 K, and can lie under the conductivity mass where a band isn't parabolic.", "Values are capped at 50 mₑ. A heavier mass is only rough, and the interpolation's noise can make it far too light.", "Coordinates of k are in the reciprocal axes of the conventional cell.", "The remaining notes are on the crystal's structure and ground state.", "In a crystal of molecules, the gap in r²SCAN+rVV10 was typically 35 to 45% narrower than by G₀W₀ in our tests."], "values": {"electron_mass_mₑ": 10, "electron_masses_by_direction_mₑ": {"at 19° from a": 4.6, "at 6° from [101]": 13, "at 3° from the normal to the ac plane": "over 50"}, "electron_density_of_states_mass_mₑ": 7.4, "effective_density_of_conduction_states_at_300_K_per_cm3": 5.1e+20, "conduction_bottom_at": "zone-boundary point k = (0, 0.5, −0.5)", "distance_to_the_next_conduction_band_eV": 0.04, "hole_mass_mₑ": 3.1, "hole_masses_by_direction_mₑ": {"at 14° from a": 1.6, "at 18° from the normal to the ab plane": 5.1, "at 4° from the normal to the ac plane": 6.6}, "hole_density_of_states_mass_mₑ": 2.8, "effective_density_of_valence_states_at_300_K_per_cm3": 1.2e+20, "valence_top_at": "Γ", "distance_to_the_next_valence_band_eV": 0.07}, "structure": {"cell": {"a": 6.554, "b": 8.432, "c": 13.538, "alpha": 101.32, "beta": 104.64, "gamma": 96.89}, "sites": [["C", "2i", 0.0103, 0.0301, 0.3182], ["C", "2i", 0.0165, 0.808, 0.6523], ["C", "2i", 0.0734, 0.262, 0.6912], ["C", "2i", 0.0737, 0.7159, 0.2468], ["C", "2i", 0.1044, 0.0988, 0.6558], ["C", "2i", 0.1229, 0.252, 0.0367], ["C", "2i", 0.1611, 0.7754, 0.594], ["C", "2i", 0.188, 0.848, 0.2272], ["C", "2i", 0.251, 0.0617, 0.5972], ["C", "2i", 0.2771, 0.9014, 0.5657], ["C", "2i", 0.3123, 0.3642, 0.3698], ["C", "2i", 0.3199, 0.1313, 0.9266], ["C", "2i", 0.3527, 0.8508, 0.173], ["C", "2i", 0.3814, 0.9879, 0.8809], ["C", "2i", 0.4216, 0.2836, 0.9218], ["C", "2i", 0.4174, 0.7081, 0.1278], ["C", "2i", 0.458, 0.0032, 0.1674], ["H", "2i", 0.0046, 0.2064, 0.0727], ["H", "2i", 0.0228, 0.4891, 0.244], ["H", "2i", 0.0601, 0.3368, 0.9901], ["H", "2i", 0.1314, 0.548, 0.6004], ["H", "2i", 0.2698, 0.3154, 0.0979], ["H", "2i", 0.3022, 0.8702, 0.8855], ["H", "2i", 0.3346, 0.4282, 0.451], ["H", "2i", 0.3429, 0.5896, 0.1323], ["H", "2i", 0.3206, 0.2868, 0.6041], ["H", "2i", 0.3779, 0.4467, 0.3284], ["H", "2i", 0.3873, 0.8719, 0.5201], ["H", "2i", 0.3892, 0.2567, 0.3671], ["H", "2i", 0.3723, 0.3957, 0.954], ["H", "2i", 0.4122, 0.1155, 0.2016], ["O", "2i", 0.0858, 0.3162, 0.3159], ["O", "2i", 0.0955, 0.5601, 0.2094], ["O", "2i", 0.1512, 0.0019, 0.2623], ["O", "2i", 0.1626, 0.1102, 0.9729], ["O", "2i", 0.1707, 0.3862, 0.6712], ["O", "2i", 0.1959, 0.622, 0.5646], ["O", "2i", 0.3658, 0.1845, 0.5735]], "relaxed_in": "r²SCAN+rVV10", "starting_structure": "a measured one from the Crystallography Open Database"}, "ground_state": {"method": "r²SCAN+rVV10", "program": "dft", "energy_above_hull_meV_per_atom": 260, "magnetic_order": "none"}, "notes_on_the_results": {"notes": ["Electrons, whose edge lies at the zone-boundary point k = (0, 0.5, −0.5): 4.58 mₑ at 19° from a, 12.8 at 6° from [101] and 270 at 3° from the normal to the ac plane, with a harmonic mean of 9.99. Their density-of-states mass, with all bands and valleys, is 7.42 mₑ. At the edge's own wavevector, the next band lies 0.13 eV higher. Among the states within 0.1 eV of the edge, that vertical distance falls to about 0.04 eV."], "on_the_method": {"known_error": "We have no test on crystals of molecules or on bands as narrow as its electrons' and holes', whose masses depend strongly on the functional, and whose real carriers often hop as small polarons."}}, "run_times": {"this_property": ["r²SCAN+rVV10 single point with band energies, 5 runs (76 atoms, 18 k-points): from 14 s (bands at 14 k-points) to 2.7 min (bands at 320 k-points) on 16 vCPUs, summing to 6.6 min.", "BoltzTraP2, band interpolation and Boltzmann transport (76 atoms, 4 bands, 306 irreducible k-points): 3 s on 4 vCPUs (Intel Xeon).", "Together these used 1.8 vCPU-hours."]}}